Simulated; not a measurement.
{"formula": "ErBi2O4I", "space_group": "P4/mmm", "property": "Seebeck coefficient against doping and temperature", "of": {"carriers": "holes"}, "method": {"name": "Boltzmann equation at a constant relaxation time, on r²SCAN's bands with spin–orbit coupling", "program": "VASP 6.6.1 and BoltzTraP2 26.3.1", "known_error": "In our only tests with gaps over 1 eV in r²SCAN, on three oxides and TiCoSb, whose gaps reach 2.2 eV, it fell short of all 14 measured coefficients, typically by a third."}, "notes": ["The bands are VASP's, with its own PAW files, since our DFT code can't give spin–orbit coupling with the PAW files that we made to hold 4f in the core. So their gap without the coupling can differ from the ground state's.", "BoltzTraP2 interpolated the bands from 257 k-points that symmetry leaves distinct, and misses further points near the edges by about 1 meV.", "Each mass is that of one parabolic band with as many holes and the same conductivity or Seebeck coefficient.", "While one sign of carrier conducts, the coefficient depends on how the relaxation time changes with energy, and not on its length. The second set of values has scattering in proportion to the density of states, which in doped crystals missed measurements by more, nearly always falling short, and sometimes had the wrong sign.", "The highest power factor is sought among the dopings of 10¹⁷ to 10²¹ per cm³ that give the coefficient the carriers' own sign, and leave the Fermi level within 0.5 eV of the gap.", "Doping only moves the Fermi level in the static crystal's bands, which is crude at 10²¹ per cm³. Phonon drag and polarons are left out, and whether the crystal can be so doped or so heated isn't calculated.", "The remaining notes are on the crystal's structure and ground state.", "Er is calculated as trivalent, with its 4f electrons held in the core, so their moment and levels are left out. Its PAW file is pslibrary's, regenerated with an added f projector that was set by agreement with VASP.", "The gap in r²SCAN is typically 20 to 30% too narrow, by our tests.", "With spin–orbit coupling a gap in r²SCAN is usually too narrow, so it needn't be nearer the real one than the gap without.", "The ground state's values with spin–orbit coupling are our DFT code's without it, plus the changes that VASP finds in r²SCAN, since our DFT code can't add it with our PAW files that hold 4f electrons in the core."], "caution": "Some of these results are doubtful; see the notes after them.", "structure": {"cell": {"a": 3.889, "c": 9.667}, "sites": [["Er", "1a", 0, 0, 0], ["Bi", "2h", 0.5, 0.5, 0.2532], ["O", "4i", 0, 0.5, 0.1394], ["I", "1b", 0, 0, 0.5]], "relaxed_in": "r²SCAN", "starting_structure": "a measured one from the Crystallography Open Database"}, "values": {"net_doping_per_cm3": [1e+18, 1e+19, 1e+20, 1e+21], "seebeck_coefficient_microvolt_per_K": {"300 K": [612, 414, 216, 53], "600 K": [680, 482, 285, 106], "900 K": [725, 528, 330, 145]}, "seebeck_coefficient_with_scattering_by_density_of_states_microvolt_per_K": {"300 K": [594, 396, 199, 25], "600 K": [651, 452, 254, 65], "900 K": [668, 491, 294, 106]}, "seebeck_coefficient_by_axis_microvolt_per_K": {"a": {"300 K": [612, 414, 216, 52], "600 K": [678, 480, 283, 102], "900 K": [721, 524, 326, 140]}, "c": {"300 K": [701, 506, 327, 197], "600 K": [905, 707, 507, 281], "900 K": [903, 714, 513, 290]}}, "conductivity_over_relaxation_time_1e18_per_ohm_m_s": {"300 K": [0.037, 0.37, 3.6, 29], "600 K": [0.032, 0.32, 3.1, 26], "900 K": [0.027, 0.27, 2.7, 23]}, "conductivity_over_relaxation_time_by_axis_1e18_per_ohm_m_s": {"a": {"300 K": [0.055, 0.55, 5.4, 43], "600 K": [0.047, 0.47, 4.6, 38], "900 K": [0.04, 0.4, 3.9, 34]}, "c": {"300 K": [0.00019, 0.0019, 0.02, 0.68], "600 K": [0.00069, 0.0069, 0.075, 1.6], "900 K": [0.0016, 0.016, 0.17, 2.5]}}, "fermi_level_below_the_valence_band_top_eV": {"300 K": [-0.13, -0.07, 0.0, 0.13], "600 K": [-0.31, -0.19, -0.06, 0.11], "900 K": [-0.5, -0.32, -0.14, 0.08]}, "conductivity_mass_in_electron_masses": {"300 K": [0.77, 0.77, 0.78, 0.98], "600 K": [0.89, 0.89, 0.91, 1.1], "900 K": [1.0, 1.0, 1.1, 1.2]}, "seebeck_mass_in_electron_masses": {"300 K": [2.5, 2.5, 2.4, 1.8], "600 K": [2.1, 2.1, 2.1, 1.9], "900 K": [2.0, 2.0, 2.0, 1.9]}, "highest_power_factor_over_relaxation_time_1e10_W_per_m_K2_s": {"300 K": 18, "600 K": 34, "900 K": 50}, "doping_at_that_power_factor_per_cm3": {"300 K": 2e+20, "600 K": 4e+20, "900 K": 7e+20}, "seebeck_coefficient_at_that_power_factor_microvolt_per_K": {"300 K": 172, "600 K": 171, "900 K": 170}}, "ground_state": {"method": "r²SCAN", "program": "our DFT code", "energy_above_hull_meV_per_atom": 0, "magnetic_order_without_4f_moments": "none"}, "notes_on_the_results": {"notes": ["The bands have a gap of 1.42 eV, against a gap of 1.78 eV without spin–orbit coupling. The 4f electrons of Er are held in the core. That leaves out their moments, which would scatter the carriers, and their levels, which may lie in the gap and trap them.", "Within 0.3 eV of their top, the valence bands have maxima at R (2 valleys) and at Γ (one valley, 0.23 eV lower). Valleys with a barrier of under 15 meV between them count as one.", "At 900 K and light doping, the undoped crystal's own electrons and holes shrink the second set's values, which then hang on the gap.", "The undoped values hang on the gap, and the coefficient above all on the assumption that electrons and holes have the same relaxation time. At 900 K they hold only for a perfect crystal, since a real one's defects can outnumber so few carriers. At 900 K the coefficient can be tens of μV/K off, since the sums count no state over 18 kT from the Fermi level. At 300 and 600 K the gap is too wide for the sums to give them.", "The values without an axis are for grains of all orientations side by side. It can conduct under 5% as well along c as it does at best, so the coefficient there is of little use, and a few carriers of the other sign can set it.", "The remaining notes are on the crystal's structure and ground state.", "The ground state's band edges weren't searched for again with spin–orbit coupling, so its gap with that may be too wide."]}, "run_times": {"this_property": ["VASP, r²SCAN single point, 2 runs (8 atoms): 39 s (32 k-points, light settings) and 98 s (128 k-points) on 4 vCPUs (AMD EPYC).", "VASP, r²SCAN single point with band energies (8 atoms, 72 k-points, bands at 77 k-points): 3.7 min on 4 vCPUs (AMD EPYC).", "VASP, r²SCAN+SOC single point with band energies, 3 runs (8 atoms, 72 k-points): from 7.4 min (bands at 40 k-points) to 15 min (bands at 146 k-points) on 16 vCPUs (AMD EPYC), summing to 33 min.", "BoltzTraP2, band interpolation and Boltzmann transport (8 atoms, 5 bands, 257 irreducible k-points): 3 s on 4 vCPUs (AMD EPYC).", "BoltzTraP2, band interpolation and search for valleys (8 atoms, 5 bands, 257 irreducible k-points): 2 s on 4 vCPUs (AMD EPYC).", "Together these used 9.2 vCPU-hours."]}}